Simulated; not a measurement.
{"title": "First ligand exchange, on α-cristobalite SiO₂(101) with 4.9 NH₂ per nm²: SiH(NMe₂)₃ binds at N–H and loses NMe₂ as HNMe₂", "sort": "first ligand exchange", "process": "Steps of this sort occur in a precursor's half-cycle of atomic layer deposition. These molecules and this surface are one of many combinations that were calculated for comparison, and need not be a working process.", "equation": "N–H* + SiH(NMe₂)₃ → N–SiH(NMe₂)₂* + HNMe₂", "notation": "A star marks what is bound to the surface. NMe₂ is dimethylamido.", "surface": "α-cristobalite SiO₂(101) with 4.9 NH₂ per nm²", "molecules": ["SiH(NMe₂)₃, tris(dimethylamino)silane (3DMAS)", "HNMe₂, dimethylamine"], "series": [{"series": "on several surfaces: SiH(NMe₂)₃ binds at X–H and loses NMe₂ as HNMe₂", "what_changes": "the surface", "here": "α-cristobalite SiO₂(101) with 4.9 NH₂ per nm²"}, {"series": "on α-cristobalite SiO₂(101) with 4.9 NH₂ per nm²: a precursor of Si binds at N–H and loses NMe₂ as HNMe₂", "what_changes": "the rest of the precursor", "here": "SiH(NMe₂)₃"}], "method": {"slab": "The slab was cut from the bulk crystal, with two sheets of tetrahedra. Its lowest layers are held at the bulk's places, and their cut bonds are capped with H. Its top was annealed with the learned potential PET-MAD-S 1.6, and r²SCAN+rVV10 then chose among several forms. The cell has r²SCAN+rVV10's own lattice constants. Its top sheet keeps the crystal's tilts. In r²SCAN+rVV10 another pattern of tilts is lower, by 9 meV for each NH₂. For this record DFT relaxed all but the 40 held atoms of the slab's 120 (Si₃₂N₈H₂₄O₅₆), in a periodic cell of 12.86 by 12.86 Å at 99° (1.63 nm²) that is 27.5 Å high. Any DFT that went into making the slab beforehand, as for its lattice constants, was done in our DFT code, another plane-wave PAW code.", "dft": "Plane-wave PAW DFT in VASP 6.6.1, with a cutoff of 500 eV, the Γ point alone, Gaussian smearing of 0.01 eV and a dipole correction. Each gas is one molecule in a box, at the same cutoff. The PAW datasets are VASP's C_GW_new, H_GW, N_GW_new, O_GW_new and Si, whose projectors are applied in real space on slabs. Structures were converged on r²SCAN+rVV10's own forces, to 0.03 eV/Å unless a doubt says otherwise, by our optimiser, in which a learned potential only chooses the next point. Each energy is then a single point from a fresh start, with its total moment held at a whole number. Where a closed shell on a slab had orbitals that polarise easily, or a narrow gap, a start with opposed moments was tried too, and a triplet if that won, if the gap was narrow or, in r²SCAN+rVV10, if one atom had filled and empty levels close together. A molecule with a small gap was tried at other total moments. Other methods began from r²SCAN+rVV10's moments, and on a slab kept an open shell's total. The lowest state is given, and that search can miss a lower one. The values in HSE06-D3(BJ), rev-vdW-DF2 and RPBE are such single points on r²SCAN+rVV10's structures, and not those methods' own minima or saddles. RPBE has no dispersion term, so can put a state that dispersion binds, as it does a large adsorbed molecule, far too high. Short launches in RPBE start each run, seed its spins, and print the charges of r²SCAN+rVV10's orbitals, which they then hold still. Their energies and forces, of which VASP can warn, aren't used.", "search": "Paths were searched with the potential PET-MAD (PET-MAD-S 1.6, learned from r²SCAN without spin), with D3(BJ) added. From 8 choices of reacting atoms it relaxed 224 poses with the bonds half made, tried to climb from 32 of them to saddles, and drove the bonds from 20 other starts, and found 47 paths, repeats included. The choices were of these sorts: at an NH₂ bonded to one Si, with that group's own hydrogen; at an NH₂ bonded to one Si, whose proton is passed on by an NH₂ bonded to one Si. A second learned potential made 183 further searches for saddles and relaxed 200 poses of the adsorbed gas. 9 of the lowest paths were then tried in DFT. The record gives one that runs downhill from the gas if there is one, and otherwise the lowest, preferring those without side reactions. Each saddle has a negative curvature in DFT, and was followed down on both sides. A lower path, or another reaction altogether, may exist. Any barrier between the gas and the path's start wasn't searched for in DFT.", "clusters": "A value “on a cluster” is the slab's in HSE06-D3(BJ), plus the named method's less HSE06-D3(BJ)'s on C6H24N4Si2, which is cut from each structure around the reacting atoms, with H on its 3 cut bonds. A gas is its own cluster. Those runs are PySCF's, all-electron and scalar-relativistic (X2C), with density fitting and no counterpoise correction. The functionals are in x2c-TZVPPall with added diffuse functions, and the VV10 and rVV10 terms are evaluated on densities that were converged without them. Whatever the cluster leaves out, such as most of a molecule's binding by dispersion, stays the hybrid's. As a test of the cut, the change from r²SCAN+rVV10 to HSE06-D3(BJ) in the barrier differs by 0.00 eV between cluster and slab, or 0% of that value. In six other cases, ωB97M-V's values on a cluster lay a mean 0.07 eV (6%) from its values on the whole slab in our DFT code, mostly binding more, and 0.19 eV (25%) for one adsorption.", "zero_point_terms": "They are harmonic, from the vibrations of 17 atoms at and around the reacting bonds, with all the others held. Each is for r²SCAN+rVV10's own states, and needn't suit a method whose value is between others. None is given for a value whose free molecule isn't wholly among those atoms. DFT's are from central differences of 0.03 Å, which soften the turning of an X–H, so that a free H₂'s or HF's reads up to about 200i cm⁻¹. "}, "known_errors": ["This sort of step missed our check against measurements. Against 4 measured apparent activation energies, of silanes with silica's OH and of water with Al–CH₃, with zero-point terms added, r²SCAN+rVV10 was off by 0.27 eV on average (31% of their mean size), and too low in 2. On the same structures the error was 0.26 eV (30%) in HSE06-D3(BJ), 0.28 eV (33%) in rev-vdW-DF2, 0.48 eV (56%) in RPBE. Of 5 differences over 0.3 eV between those cases, r²SCAN+rVV10 had the right sign in 3, and was off by 0.45 eV (55%) on average. One reference was measured in supercritical CO₂, and one is our slope through two measured rates. No barrier of a metal precursor, or on a nitride, was checked. As a rough test of energies, one molecule's ligand exchanges in r²SCAN+rVV10 released this share of a whole cycle's measured heat, which includes the film's condensation: 72% for Al₂O₃. These checks, and any counts of repeated searches, are from calculations in our DFT code, another code. On our DFT code's structures for 81 cases, VASP's barriers and energies differed from that code's by a mean 0.016 eV in r²SCAN+rVV10 (1.4% of their mean size), by 0.009 eV or less in HSE06-D3(BJ) and RPBE (under 1%), and by 0.031 eV in rev-vdW-DF2 (3%). In the 38 quickest of 64 cases that were repeated whole, r²SCAN+rVV10's values differed by a median 0.013 eV (1%). But three of those searches ended with another path or site, and had values up to fourfold, or 1.5 eV, apart.", "In 97 random steps of this kind, searched with one potential, a second search with twice the tries found a path more than 0.1 eV lower, or one with no barrier, in 16, where barriers averaged 0.9 eV. Three slower ones hadn't ended, and neither search can find a mechanism that wasn't among its routes.", "In our DFT code, a finer k-mesh moved barriers and reaction energies by under 0.01 eV on average (under 1%), and by 0.17 eV at most.", "Energies are electronic ones, extrapolated to no smearing, with no zero-point, thermal or entropy terms and no spin–orbit coupling. They hold for this slab and coverage, and the slab's size wasn't varied for this case."], "reacting_bonds": {"site_and_mechanism": "at an NH₂ bonded to one Si, with that group's own hydrogen", "bonds_to_form": ["H107–N124", "Si121–N99"], "bonds_to_break": ["N99–H107"], "bonds_free_to_break_or_stay": ["Si121–N124"]}, "outcome": "One saddle was found on the path.", "values": [{"quantity": "barrier", "definition": "The energy of the saddle less that of the adsorbed complex. The path itself starts 0.09 eV above the latter, and no barrier between those two was calculated.", "eV": {"r²SCAN+rVV10": 1.51, "HSE06-D3(BJ)": 1.56, "rev-vdW-DF2": 1.43, "RPBE": 1.65, "ωB97M-V on a cluster": 1.63}, "agreement": "The slab's 3 methods with dispersion span 0.13 eV, or 9% of r²SCAN+rVV10's value.", "zero_point_term_to_add_eV": {"r²SCAN+rVV10": -0.05}}, {"quantity": "saddle's energy from the gas", "definition": "The energy of the saddle less that of the reactants apart. It's negative where the saddle lies below the gas's level.", "eV": {"r²SCAN+rVV10": 0.65, "HSE06-D3(BJ)": 0.67, "rev-vdW-DF2": 0.65, "RPBE": 2.14, "ωB97M-V on a cluster": 0.73}, "agreement": "The slab's 3 methods with dispersion agree on the sign, and span 0.02 eV, or 3% of r²SCAN+rVV10's value. RPBE, without dispersion, has the same sign as r²SCAN+rVV10."}, {"quantity": "reverse barrier", "definition": "The energy of the saddle less that of the path's end.", "eV": {"r²SCAN+rVV10": 1.52, "HSE06-D3(BJ)": 1.61, "rev-vdW-DF2": 1.39, "RPBE": 1.6, "ωB97M-V on a cluster": 1.66}, "agreement": "The slab's 3 methods with dispersion span 0.22 eV, or 14% of r²SCAN+rVV10's value.", "zero_point_term_to_add_eV": {"r²SCAN+rVV10": -0.09}}, {"quantity": "largest rise", "definition": "Each method's own largest rise from one state to a later one, between the reactants and the products, among the states that it calculated. In r²SCAN+rVV10 it's from the adsorbed complex to the saddle.", "eV": {"r²SCAN+rVV10": 1.51, "HSE06-D3(BJ)": 1.56, "rev-vdW-DF2": 1.43, "RPBE": 2.14, "ωB97M-V on a cluster": 1.63}, "agreement": "The slab's 3 methods with dispersion span 0.13 eV, or 9% of r²SCAN+rVV10's value.", "zero_point_term_to_add_eV": {"r²SCAN+rVV10": -0.05}}, {"quantity": "adsorption energy", "definition": "The energy of the adsorbed complex less that of the reactants apart. It's negative where the gas binds, before it reacts. Only places near the reacting sites were searched.", "eV": {"r²SCAN+rVV10": -0.86, "HSE06-D3(BJ)": -0.89, "rev-vdW-DF2": -0.77, "RPBE": 0.49, "ωB97M-V on a cluster": -0.89}, "agreement": "The slab's 3 methods with dispersion agree on the sign, and span 0.12 eV, or 14% of r²SCAN+rVV10's value. RPBE, without dispersion, has the opposite sign to r²SCAN+rVV10."}, {"quantity": "reaction energy", "definition": "The energy of the products apart less that of the reactants apart. It's negative where the step releases energy. The surface after was relaxed from this path's end, and may not be in its lowest form.", "eV": {"r²SCAN+rVV10": -0.37, "HSE06-D3(BJ)": -0.46, "rev-vdW-DF2": -0.29, "RPBE": 0.19, "ωB97M-V on a cluster": -0.44}, "agreement": "The slab's 3 methods with dispersion agree on the sign, and span 0.17 eV, or 46% of r²SCAN+rVV10's value. RPBE, without dispersion, has the opposite sign to r²SCAN+rVV10."}, {"quantity": "reaction energy to the lowest product found", "definition": "The same equation's energy, to the lowest product of a separate search over sites and conformers, which a learned potential proposed and DFT relaxed. No path to that product was calculated. This case's series take this value. Its route or site, before it relaxed: at an NH₂ bonded to one Si, with that group's own hydrogen. In it N112 is bonded to H116, Si84 and Si121; Si121 is bonded to H122, N142, N124 and N112.", "eV": {"r²SCAN+rVV10": -0.53, "HSE06-D3(BJ)": -0.6, "rev-vdW-DF2": -0.44, "RPBE": 0.16}, "agreement": "The slab's 3 methods with dispersion agree on the sign, and span 0.16 eV, or 30% of r²SCAN+rVV10's value. RPBE, without dispersion, has the opposite sign to r²SCAN+rVV10."}, {"quantity": "reaction energy before anything leaves", "definition": "The energy of the path's end less that of the reactants apart.", "eV": {"r²SCAN+rVV10": -0.87, "HSE06-D3(BJ)": -0.93, "rev-vdW-DF2": -0.74, "RPBE": 0.54, "ωB97M-V on a cluster": -0.93}, "agreement": "The slab's 3 methods with dispersion agree on the sign, and span 0.19 eV, or 22% of r²SCAN+rVV10's value. RPBE, without dispersion, has the opposite sign to r²SCAN+rVV10."}, {"quantity": "desorption energy of what leaves", "definition": "The energy of the products apart less that of the path's end. It includes the surface's relaxation afterwards, and no barrier to it was searched for.", "eV": {"r²SCAN+rVV10": 0.5, "HSE06-D3(BJ)": 0.48, "rev-vdW-DF2": 0.44, "RPBE": -0.35, "ωB97M-V on a cluster": 0.49}, "agreement": "The slab's 3 methods with dispersion agree on the sign, and span 0.06 eV, or 12% of r²SCAN+rVV10's value. RPBE, without dispersion, has the opposite sign to r²SCAN+rVV10.", "zero_point_term_to_add_eV": {"r²SCAN+rVV10": -0.06}}], "rate_constants": {"about": "log₁₀ of rates in s⁻¹ over one saddle at one site, by harmonic transition-state theory. Each takes its method's energies, and r²SCAN+rVV10's quantum vibrations of the atoms that the zero-point terms cover, with those under 50 cm⁻¹ raised to that. The spread is that of the methods with dispersion. It isn't the whole error, since tunnelling, other paths, anharmonic motion and the other atoms' entropy are left out. None is given where a barrier is too low for the theory, or from a molecule that the method binds by under 3kT. They haven't been checked against measurements, and aren't rates of growth or etching.", "tables": [{"of": "From the adsorbed complex over the saddle. The molecule can desorb instead, so this doesn't rank gases by how readily they react.", "rates": [{"celsius": 100, "log10_per_second": {"r²SCAN+rVV10": -7.8, "HSE06-D3(BJ)": -8.5, "rev-vdW-DF2": -6.7, "RPBE": null, "ωB97M-V on a cluster": -9.4}, "spread_in_decades": 2.7}, {"celsius": 200, "log10_per_second": {"r²SCAN+rVV10": -3.6, "HSE06-D3(BJ)": -4.2, "rev-vdW-DF2": -2.8, "RPBE": null, "ωB97M-V on a cluster": -4.9}, "spread_in_decades": 2.1}, {"celsius": 300, "log10_per_second": {"r²SCAN+rVV10": -0.9, "HSE06-D3(BJ)": -1.4, "rev-vdW-DF2": -0.2, "RPBE": null, "ωB97M-V on a cluster": -2.0}, "spread_in_decades": 1.8}, {"celsius": 400, "log10_per_second": {"r²SCAN+rVV10": 1.0, "HSE06-D3(BJ)": 0.5, "rev-vdW-DF2": 1.5, "RPBE": null, "ωB97M-V on a cluster": 0.1}, "spread_in_decades": 1.4}]}, {"of": "Backwards from the path's end over the saddle. The molecule can desorb instead, so this doesn't rank gases by how readily they react.", "rates": [{"celsius": 100, "log10_per_second": {"r²SCAN+rVV10": -7.4, "HSE06-D3(BJ)": -8.6, "rev-vdW-DF2": -5.7, "RPBE": null, "ωB97M-V on a cluster": -9.3}, "spread_in_decades": 3.6}, {"celsius": 200, "log10_per_second": {"r²SCAN+rVV10": -3.3, "HSE06-D3(BJ)": -4.3, "rev-vdW-DF2": -2.0, "RPBE": null, "ωB97M-V on a cluster": -4.8}, "spread_in_decades": 2.8}, {"celsius": 300, "log10_per_second": {"r²SCAN+rVV10": -0.6, "HSE06-D3(BJ)": -1.4, "rev-vdW-DF2": 0.5, "RPBE": null, "ωB97M-V on a cluster": -1.9}, "spread_in_decades": 2.4}, {"celsius": 400, "log10_per_second": {"r²SCAN+rVV10": 1.3, "HSE06-D3(BJ)": 0.6, "rev-vdW-DF2": 2.2, "RPBE": null, "ωB97M-V on a cluster": 0.2}, "spread_in_decades": 2.0}]}]}, "notes": ["Where two minima follow each other on the path, the saddle between them wasn't located. They can differ in conformation or in bonding.", "HSE06-D3(BJ)'s exact exchange is on VASP's coarser grid (PRECFOCK = Fast). "], "states": {"about": "All of these are r²SCAN+rVV10's, unless a key names another method. An atom's number is its place in the cell, and a bonded neighbour is any atom within about 1.3 times the sum of the covalent radii, which at a saddle can be a mere contact. Energies count from the surface before the step, with any arriving gas far away. An imaginary wavenumber is from DFT's curvature along a direction that the optimiser's model gave, so its size is roughly a lower limit. Stiff vibrations are the harmonic ones above 1300 cm⁻¹, of the atoms around the reacting bonds alone. A slab's gap and edges are those of the whole thin slab at its k-points, surface states and underside included, so they aren't the material's own. Where a molecule has no bound empty level, its LUMO is a state of its box. The dipole is the whole cell's, and is positive where its positive end is on top. Bader's charges are from VASP's smooth valence density, in basins that critic2 found, and in tests lay up to 0.23 e from those of our DFT code (about 6% of Si's, and 10% of H's). ", "in_order": [{"state": "the surface before the step", "is": "a minimum", "lengths_Å": {"N99–H107": 1.01}, "stiff_vibrations_per_cm": [1594, 3431, 3577], "bonded_neighbours_Å": {"N99": "H107 1.01, H103 1.02, Si75 1.71", "H107": "N99 1.01"}, "bader_charges_e": {"N99": -1.69, "H107": 0.44}, "gap_eV": {"r²SCAN+rVV10": 5.43, "HSE06-D3(BJ)": 6.01}, "band_edges_from_the_vacuum_eV": {"r²SCAN+rVV10": {"highest_filled": -5.93, "lowest_empty": -0.5}, "HSE06-D3(BJ)": {"highest_filled": -6.71, "lowest_empty": -0.71}}, "dipole_e_Å": 1.29}, {"state": "the arriving gas", "is": "a molecule of SiC₆H₁₉N₃", "lengths_Å": {"Si121–N124": 1.71}, "bonded_neighbours_Å": {"Si121": "H122 1.49, N124 1.71, N142 1.72, N133 1.72", "N124": "C125 1.45, C123 1.45, Si121 1.71"}, "bader_charges_e": {"Si121": 2.98, "N124": -1.55}, "homo_lumo_gap_eV": {"r²SCAN+rVV10": 4.68, "HSE06-D3(BJ)": 5.06}}, {"state": "the adsorbed complex", "is": "a minimum off the path, the lowest that was found with the gas whole, which may lie at another site", "energy_eV": -0.86, "lengths_Å": {"Si121–N124": 1.72, "N142–H106": 2.19, "N133–H119": 2.42}, "bonded_neighbours_Å": {"H106": "N98 1.02", "H119": "N111 1.01", "Si121": "H122 1.48, N124 1.72, N142 1.72, N133 1.73", "N124": "C125 1.45, C123 1.45, Si121 1.72", "N133": "C134 1.45, C132 1.45, Si121 1.73", "N142": "C141 1.45, C143 1.45, Si121 1.72"}, "bader_charges_e": {"H106": 0.45, "H119": 0.45, "Si121": 2.98, "N124": -1.56, "N133": -1.55, "N142": -1.56, "sum over the atoms from the gas": 0.03}, "gap_eV": {"r²SCAN+rVV10": 4.48, "HSE06-D3(BJ)": 4.92}, "dipole_e_Å": 1.37}, {"state": "the path's start", "is": "a minimum", "energy_eV": -0.77, "lengths_Å": {"H107–N124": 2.57, "Si121–N99": 3.63, "N99–H107": 1.01, "Si121–N124": 1.72}}, {"state": "the saddle", "is": "a saddle", "energy_eV": 0.65, "lengths_Å": {"H107–N124": 1.14, "Si121–N99": 2.4, "N99–H107": 1.51, "Si121–N124": 1.87}, "angles_deg": {"N99–H107–N124": 140, "Si121–N124–H107": 87, "H107–N99–Si121": 62, "N124–Si121–N99": 70}, "imaginary_wavenumber_per_cm": 432, "bonded_neighbours_Å": {"N99": "H103 1.02, Si75 1.69", "H107": "N124 1.14", "Si121": "H122 1.47, N133 1.72, N142 1.75, N124 1.87", "N124": "H107 1.14, C125 1.47, C123 1.47, Si121 1.87"}, "bader_charges_e": {"N99": -1.84, "H107": 0.52, "Si121": 2.92, "N124": -1.44}, "gap_eV": {"r²SCAN+rVV10": 4.1, "HSE06-D3(BJ)": 4.52}, "dipole_e_Å": 1.55}, {"state": "intermediate 1", "is": "a minimum", "energy_eV": 0.22, "lengths_Å": {"H107–N124": 1.02, "Si121–N99": 1.87, "N99–H107": 2.23, "Si121–N124": 2.03}}, {"state": "the path's end", "is": "a minimum", "energy_eV": -0.87, "lengths_Å": {"H107–N124": 1.03, "Si121–N99": 1.72, "N99–H107": 3.82, "Si121–N124": 4.07}, "bonded_neighbours_Å": {"N99": "H103 1.02, Si75 1.70, Si121 1.72", "H107": "N124 1.03", "Si121": "H122 1.48, N99 1.72, N142 1.72, N133 1.72", "N124": "H107 1.03, C123 1.46, C125 1.46"}, "bader_charges_e": {"N99": -2.0, "H107": 0.45, "Si121": 2.97, "N124": -1.18}, "gap_eV": {"r²SCAN+rVV10": 4.31, "HSE06-D3(BJ)": 4.79}, "dipole_e_Å": 1.14}, {"state": "the surface after the step", "is": "a minimum", "lengths_Å": {"Si121–N99": 1.72}, "stiff_vibrations_per_cm": [2211, 3468], "bonded_neighbours_Å": {"N99": "H103 1.02, Si75 1.71, Si121 1.72", "Si121": "H122 1.48, N99 1.72, N142 1.72, N133 1.73"}, "bader_charges_e": {"N99": -1.99, "Si121": 2.97}, "gap_eV": {"r²SCAN+rVV10": 4.44, "HSE06-D3(BJ)": 4.94}, "band_edges_from_the_vacuum_eV": {"r²SCAN+rVV10": {"highest_filled": -5.0, "lowest_empty": -0.56}, "HSE06-D3(BJ)": {"highest_filled": -5.65, "lowest_empty": -0.71}}, "dipole_e_Å": 1.23}, {"state": "the leaving gas", "is": "a molecule of C₂H₇N", "lengths_Å": {"H107–N124": 1.01}, "bonded_neighbours_Å": {"H107": "N124 1.01", "N124": "H107 1.01, C125 1.45, C123 1.45"}, "bader_charges_e": {"H107": 0.39, "N124": -1.14}, "homo_lumo_gap_eV": {"r²SCAN+rVV10": 5.13, "HSE06-D3(BJ)": 5.61}}]}, "structures": {"about": "Positions in Å of the reacting groups and the atoms that hold them, with the vacuum along +z. The slab is periodic in its plane, so two bonded atoms may be printed a cell apart. The minima and saddles are r²SCAN+rVV10's.", "the path's start": "Si75 8.72 4.28 12.37; N99 8.95 4.93 13.93; H103 8.77 5.93 14.05; H107 8.59 4.42 14.73; Si121 9.56 2.10 16.11; H122 9.75 2.14 14.65; C123 6.90 2.38 15.33; N124 7.92 2.55 16.35; C125 7.34 2.72 17.67; H126 6.25 1.51 15.52; H127 7.36 2.23 14.35; H128 6.26 3.27 15.26; H129 8.13 2.84 18.42; H130 6.72 1.85 17.96; H131 6.70 3.61 17.71; C132 10.06 4.57 17.34; N133 10.47 3.20 17.08; C134 11.86 2.98 17.40; H135 9.02 4.72 17.07; H136 10.67 5.29 16.78; H137 10.18 4.81 18.41; H138 12.53 3.63 16.82; H139 12.14 1.95 17.20; H140 12.06 3.18 18.47; C141 10.33 -0.55 15.60; N142 10.12 0.53 16.55; C143 10.22 0.10 17.93; H144 10.19 -0.20 14.58; H145 9.63 -1.38 15.77; H146 11.34 -0.96 15.69; H147 11.22 -0.32 18.15; H148 10.06 0.95 18.61; H149 9.48 -0.68 18.17", "the saddle": "Si75 8.74 4.28 12.44; N99 8.89 4.82 14.03; H103 8.98 5.83 14.10; H107 7.74 4.37 14.91; Si121 9.36 3.32 15.85; H122 9.88 2.61 14.68; C123 6.83 2.45 15.18; N124 7.52 3.63 15.75; C125 6.83 4.15 16.93; H126 6.85 1.63 15.91; H127 7.34 2.13 14.27; H128 5.81 2.71 14.93; H129 7.38 4.99 17.34; H130 6.75 3.37 17.69; H131 5.82 4.48 16.64; C132 9.79 6.02 16.65; N133 10.10 4.60 16.73; C134 11.27 4.37 17.55; H135 8.85 6.20 16.12; H136 10.57 6.59 16.12; H137 9.70 6.44 17.66; H138 12.13 4.95 17.18; H139 11.54 3.31 17.54; H140 11.10 4.67 18.59; C141 9.71 0.63 16.51; N142 9.48 1.98 16.96; C143 9.23 2.05 18.38; H144 9.84 0.60 15.42; H145 8.85 -0.03 16.76; H146 10.59 0.18 16.98; H147 10.07 1.64 18.96; H148 9.08 3.08 18.69; H149 8.34 1.47 18.67", "the path's end": "Si75 8.69 4.20 12.43; N99 8.74 4.58 14.09; H103 8.14 5.35 14.39; H107 6.26 7.30 15.10; Si121 9.25 3.58 15.39; H122 10.09 2.48 14.86; C123 5.74 5.60 16.02; N124 6.67 6.70 15.82; C125 6.81 7.50 17.03; H126 6.15 4.90 16.75; H127 5.58 5.06 15.08; H128 4.76 5.95 16.40; H129 7.47 8.35 16.84; H130 7.25 6.89 17.83; H131 5.85 7.88 17.40; C132 9.92 5.72 17.02; N133 10.30 4.44 16.46; C134 11.37 3.79 17.18; H135 9.11 6.16 16.44; H136 10.77 6.42 17.02; H137 9.57 5.63 18.07; H138 12.27 4.42 17.19; H139 11.63 2.84 16.71; H140 11.11 3.58 18.23; C141 6.77 2.39 15.55; N142 7.87 3.03 16.25; C143 7.95 2.64 17.64; H144 6.72 2.71 14.51; H145 5.81 2.65 16.03; H146 6.86 1.29 15.57; H147 8.10 1.55 17.76; H148 8.77 3.15 18.14; H149 7.02 2.89 18.17"}, "run_times": ["search for the step's paths with the learned potential PET-MAD and D3(BJ) (149 atoms): 10,255 s on 16 vCPUs (AMD EPYC).", "first guesses at the step's saddles with the learned potential PET-MAD and D3(BJ) (149 atoms): 618 s on 16 vCPUs (AMD EPYC).", "searches for saddles and their ends with a learned potential, and not DFT, 3 runs (149 atoms): 46 to 260 s each on one shared H100.", "relaxations with a learned potential, and not DFT, 2 runs (139 to 149 atoms): 50 to 57 s each on one shared H100.", "checks of the proposed structures with the learned potential PET-MAD and D3(BJ), 2 runs (149 atoms): 77 to 361 s each on 8 vCPUs (AMD EPYC).", "search for the lowest product with the learned potential PET-MAD and D3(BJ) (149 atoms): 585 s on 16 vCPUs (Intel Xeon).", "single points of a molecule or a capped cluster in HSE06-D3(BJ), ωB97M-V, r²SCAN+rVV10, in a triple-zeta basis, in PySCF, 4 runs (7 to 29 atoms): 22 to 279 s each on 8 vCPUs (AMD EPYC).", "single points of a molecule or a capped cluster in HSE06-D3(BJ), ωB97M-V, r²SCAN+rVV10, in a triple-zeta basis, in PySCF, 3 runs (36 atoms): 232 to 279 s each on 16 vCPUs (AMD EPYC, Intel Xeon)."]}